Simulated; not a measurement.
{"formula": "Sc4Ni2CuZn", "space_group": "R-3m", "property": "relaxed structure and formation energy", "method": {"name": "r²SCAN", "program": "dft", "known_error": "On alloys and other crystals with few anions or none in our tests, it missed measured formation enthalpies by 0.05 eV per atom and volumes by 1.5% on average. Its competing phases and elements may have used any of our builds. Put on one zero, their energies agreed within 0.13 meV per atom in nine of ten, but about one magnetic run in fifty ended in another state."}, "notes": ["A learned potential took the relaxation's first steps, and DFT finished it. No distortion of lower symmetry was looked for, except any that an order of spins or orbitals brings, so the crystal may be unstable against one.", "The hull is built from a list of measured and predicted phases of these elements, in the same method. Most of those were relaxed by a learned potential and then loosely by DFT, which in a few left the potential's cell as it was.", "In our tests the cohesive energies of 22 transition metals missed by 0.4 eV per atom on average, and a compound carries its elements' errors in proportion.", "The states at the Fermi level are averaged over about 0.1 eV.", "A label such as Sc1 counts that element's sites, in the structure's order.", "The formation energy is relative to hcp Sc (ferromagnetic in r²SCAN, unlike the real metal; the moments lower that metal by about 40 meV per Sc atom), ferromagnetic fcc Ni, fcc Cu and hcp Zn.", "Our list of phases has no other structure of this formula, so none was compared."], "structure": {"cell": {"a": 4.543, "c": 22.278}, "sites": [["Sc", "6c", 0, 0, 0.1229], ["Sc", "6c", 0, 0, 0.3731], ["Ni", "6c", 0, 0, 0.2477], ["Cu", "3a", 0, 0, 0], ["Zn", "3b", 0, 0, 0.5]], "relaxed_in": "r²SCAN", "before_relaxation": {"source": "a calculated one from the Alexandria database", "space_group": "R-3m", "cell": {"a": 4.57, "c": 22.47}, "sites": [["Sc", "6c", 0, 0, 0.1231], ["Sc", "6c", 0, 0, 0.3733], ["Ni", "6c", 0, 0, 0.2478], ["Cu", "3a", 0, 0, 0], ["Zn", "3b", 0, 0, 0.5]]}}, "values": {"formation_energy_eV_per_atom": -0.387, "energy_above_hull_meV_per_atom": 16, "cohesive_energy_eV_per_atom": 4.24, "band_gap_eV": 0.0, "states_at_fermi_level_per_eV_per_atom": 0.63, "unenhanced_sommerfeld_coefficient_mJ_per_K2_per_mol_of_atoms": 1.49, "density_g_per_cm3": 5.33, "volume_Å3_per_atom": 16.59, "magnetic_order": "none", "dimensions_of_bonding": 3, "is_polar": false, "nearest_neighbours_Å": {"Sc–Cu": 2.74, "Sc–Ni": 2.75, "Sc–Zn": 2.8}, "neighbours": {"Sc1": "1 Cu at 2.74 Å, 4 Ni (3 at 2.75 and 1 at 2.78 Å), 3 Zn at 2.80 Å and 6 Sc (3 at 3.21 and 3 at 3.27 Å)", "Sc2": "3 Cu at 2.77 Å, 4 Ni (1 at 2.79 and 3 at 2.81 Å), 1 Zn at 2.83 Å and 6 Sc (3 at 3.17 and 3 at 3.21 Å)", "Ni": "8 Sc at 2.75 to 2.81 Å, 3 Zn at 3.18 Å and 3 Cu at 3.24 Å", "Cu": "8 Sc (2 at 2.74 and 6 at 2.77 Å) and 6 Ni at 3.24 Å", "Zn": "8 Sc (6 at 2.80 and 2 at 2.83 Å) and 6 Ni at 3.18 Å"}, "lowest_mixture_of_other_formulas": [{"formula": "Sc2NiZn", "space_group": "P4/mmm", "share_of_atoms": 0.5, "formation_energy_eV_per_atom": -0.438, "structure_is_from": "Alexandria"}, {"formula": "Sc3Ni2Cu", "space_group": "P4/mmm", "share_of_atoms": 0.375, "formation_energy_eV_per_atom": -0.402, "structure_is_from": "Alexandria"}, {"formula": "ScCu", "space_group": "Pm-3m", "share_of_atoms": 0.125, "formation_energy_eV_per_atom": -0.27, "structure_is_from": "the Materials Project"}], "energy_above_that_mixture_meV_per_atom": 16}, "notes_on_the_results": {"notes": ["No lower state came from starting with parallel or opposed spins."]}, "run_times": {"relaxation_and_ground_state": ["The learned potential PET-OMat, first guess at the structure, which DFT may not use (8 atoms): 6 s on 4 vCPUs (AMD EPYC).", "r²SCAN single point, 14 runs: from 8 s (8 atoms, 256 k-points, light settings) to 47 s (16 atoms, 128 k-points, spin-polarised, light settings) on 4 vCPUs (AMD EPYC), summing to 5.9 min.", "r²SCAN single point, 2 runs (16 atoms, 128 k-points, spin-polarised, light settings): 17 to 36 s each on 16 vCPUs (AMD EPYC).", "r²SCAN relaxation (8 atoms, 256 k-points, 4 steps): 18 s on 4 vCPUs (AMD EPYC).", "r²SCAN single point with band energies (8 atoms, 392 k-points, bands at 180 k-points): 10 s on 16 vCPUs (AMD EPYC).", "Together these used 42 vCPU-minutes."]}}